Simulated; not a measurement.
{"formula": "BaSn(SO4)2", "space_group": "P-3", "property": "orbital make-up of the electronic states", "method": {"name": "r²SCAN, with Löwdin's projections of the states", "program": "our DFT code", "known_error": "In our tests on 61 crystals, our DFT code and VASP agreed within 0.05 eV on a centre and 1 point on a share nine times in ten, but another choice of orbitals often changes a share by 10 to 60% of itself, and typically moves a centre by 0.1 eV, or by 0.3 for an early metal's d and 0.7 for a metal's p."}, "notes": ["Our DFT code projects the states on free atoms' orbitals, made orthogonal by Löwdin's method, and our own script averages over energy, so counts and shares are approximate.", "A shell's centre is the mean energy of the middle 80% of its filled states, over all its element's atoms, and its marks are the means around their 10% and 90% points. Its count includes its share of the bonds, so a formally empty shell has one too.", "What a shell has below the lowest energy that is counted, as in the 2s bands of N, O and F, is left out, so its count can be short.", "Energies are from the valence-band top, and states are counted down to −12 eV, or −17 for Ba 5p and Sn 5s. A shell may have gaps between its marks, so its centre is a mean and needn't be a level. Weight in a distant band can pull a mark far out, and the centre too.", "The shares of the highest filled and the lowest empty state are means over any states that are degenerate with them. Those within 0.3 eV can differ, since a flatter band nearby can outweigh that state.", "The rest of the states lies in shells that aren't named, such as most elements' outer s, or in no orbital, as between the atoms. Most metals' empty p shells aren't projected on, so their neighbours' counts and shares take in part of that weight.", "The empty d shell of Ba is projected on for the shares, and not for the counts.", "The d shell of Ba is wide enough to take in part of the neighbours' states, so its weight in the filled states can be too high.", "These states are calculated without spin–orbit coupling, which would split Ba 5p and Sn 5p.", "The remaining notes are on the crystal's structure and ground state.", "The gap in r²SCAN is typically 20 to 30% too narrow, by our tests."], "values": {"filled_shells": {"Ba 5p": {"electrons_per_atom": 6.0, "centre_eV": -11.13, "lower_mark_eV": -11.3, "upper_mark_eV": -10.1}, "Sn 5s": {"electrons_per_atom": 1.9, "centre_eV": -3.16, "lower_mark_eV": -8.6, "upper_mark_eV": -0.1}, "Sn 5p": {"electrons_per_atom": 0.8, "centre_eV": -5.46, "lower_mark_eV": -9.4, "upper_mark_eV": -2.0}, "S 3p": {"electrons_per_atom": 1.2, "centre_eV": -6.74, "lower_mark_eV": -7.6, "upper_mark_eV": -4.5}, "O 2p": {"electrons_per_atom": 4.9, "centre_eV": -3.55, "lower_mark_eV": -7.5, "upper_mark_eV": -1.2}}, "shares_within_0.3_eV_of_the_valence_band_top_percent": {"O 2p": 58, "Sn 5s": 35, "S 3p": 1, "Ba 5d": 1, "the rest": 5}, "shares_within_0.3_eV_of_the_conduction_band_bottom_percent": {"Sn 5p": 77, "O 2p": 9, "Ba 5d": 2, "S 3p": 1, "the rest": 10}, "shares_of_the_highest_filled_state_percent": {"O 2p": 60, "Sn 5s": 34, "S 3p": 1, "the rest": 5}, "shares_of_the_lowest_empty_state_percent": {"Sn 5p": 75, "O 2p": 9, "Ba 5d": 5, "S 3p": 1, "the rest": 11}}, "structure": {"cell": {"a": 5.154, "c": 8.264}, "sites": [["Ba", "1a", 0, 0, 0], ["Sn", "1b", 0, 0, 0.5], ["S", "2d", "1/3", "2/3", 0.2274], ["O", "2d", "1/3", "2/3", 0.0482], ["O", "6g", 0.0926, 0.3704, 0.2849]], "relaxed_in": "r²SCAN", "starting_structure": "a calculated one from the Alexandria database"}, "ground_state": {"method": "r²SCAN", "program": "our DFT code", "energy_above_hull_meV_per_atom": 91, "magnetic_order": "none"}, "notes_on_the_results": {"notes": ["The highest energy at which Ba 5p holds most of the states is −11.07 eV, and the next band begins 0.65 eV above that."]}, "run_times": {"this_property": ["Our DFT code, r²SCAN single point with density of states, 2 runs (12 atoms, 108 k-points, 1,183-point k-mesh for the density of states): 15 to 22 s each on 16 vCPUs (AMD EPYC).", "Of these, the runs added for the analysis of the shells (methods run: r²SCAN) used 4.0 vCPU-minutes.", "Of these, the runs added for the analysis of the band edges (methods run: r²SCAN) used 5.9 vCPU-minutes.", "A calculation may also rest on runs that weren't added for it."]}}